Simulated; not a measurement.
{"formula": "Zr4CoN2", "space_group": "Cmcm", "property": "electric field gradients and quadrupole couplings", "method": {"name": "r²SCAN", "program": "dft", "known_error": "In our tests on 74 crystals, none a known magnet or with a U, 83 quadrupole couplings lay typically 10% from the measured ones, but small ones can be far off, and in four salts with nearly degenerate d orbitals Fe's Mössbauer splittings were mostly 1.6 to 3 times too large."}, "notes": ["The gradients are for atoms at rest. Vzz is the tensor's principal value of largest size. A coupling is the size of eQVzz/h, for the isotope's tabulated quadrupole moment Q (Stone, IAEA, INDC(NDS)-0833, 2021). A site's number counts its element's sites in the structure's order.", "The gradients are those of the magnetic state, whose order, uneven filling of the orbitals or slight distortion can give a site a gradient or an asymmetry that the structure's symmetry forbids. Where it makes a site's atoms differ, the largest is given. An NQR line leaves out the hyperfine field of that order, which would split it.", "The remaining notes are on the crystal's structure and ground state.", "r²SCAN can give a metal moments that are too large, or that the real one lacks, and can choose the wrong order."], "caution": "Some of these results are doubtful; see the notes after them.", "values": {"sites": {"Zr1": {"Vzz_1e21_V_per_m2": 3.68, "asymmetry": 0.31, "isotope": "91Zr", "quadrupole_coupling_size_MHz": 15.6, "highest_NQR_line_MHz": 4.61}, "Zr2": {"Vzz_1e21_V_per_m2": 2.99, "asymmetry": 0.77, "isotope": "91Zr", "quadrupole_coupling_size_MHz": 12.7, "highest_NQR_line_MHz": 3.49}, "Zr3": {"Vzz_1e21_V_per_m2": 2.88, "asymmetry": 0.88, "isotope": "91Zr", "quadrupole_coupling_size_MHz": 12.3, "highest_NQR_line_MHz": 3.3}, "Co": {"Vzz_1e21_V_per_m2": 7.09, "asymmetry": 0.74, "Vzz_axis": "along a", "isotope": "59Co", "quadrupole_coupling_size_MHz": 72.0, "highest_NQR_line_MHz": 14.5}, "N": {"Vzz_1e21_V_per_m2": -0.35, "asymmetry": 0.09, "isotope": "14N", "quadrupole_coupling_size_MHz": 0.171, "highest_NQR_line_MHz": 0.132}}}, "structure": {"cell": {"a": 3.273, "b": 11.01, "c": 11.67}, "sites": [["Zr", "4a", 0, 0, 0], ["Zr", "4c", 0, 0.4336, 0.25], ["Zr", "8f", 0, 0.2684, 0.6113], ["Co", "4c", 0, 0.1117, 0.25], ["N", "8f", 0, 0.3662, 0.0595]], "relaxed_in": "r²SCAN", "starting_structure": "a calculated one from the Alexandria database"}, "ground_state": {"method": "r²SCAN", "program": "dft", "energy_above_hull_meV_per_atom": 1, "magnetic_order": "antiferromagnetic"}, "notes_on_the_results": {"notes": ["By Löwdin's projections, Co's d orbitals hold 7.82 electrons, and dxy + dx²−y² − (dxz + dyz)/2 − dz² is +0.08, with z along the axis of Vzz. These counts move charge from anions to cations, so they compare only between sites with like neighbours, and to about 0.03 electron. A positive imbalance makes Vzz more positive, but uneven p orbitals, which aren't counted, often outweigh it.", "At Zr1, Zr2, Zr3 and N, a coarser mesh of k-points may change the gradient by up to a quarter, or by 0.04 × 10²¹ V/m² where it is small.", "Where the asymmetry is near 1, Vzz's sign and axis say little."]}, "run_times": {"this_property": ["r²SCAN single point with electric field gradients, 2 runs (28 atoms, spin-polarised): 96 s (126 k-points) and 2.5 min (264 k-points) on 16 vCPUs (AMD EPYC).", "r²SCAN single point (28 atoms, 270 k-points, spin-polarised): 3.5 min on 16 vCPUs (AMD EPYC).", "Together these used 2.0 vCPU-hours."]}}